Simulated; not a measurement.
{"formula": "Sr2ZrOsO6", "space_group": "C2/m", "property": "magnetic ordering temperature, exchange couplings and magnons", "method": {"name": "r²SCAN linear response, with a classical Monte Carlo", "program": "The DFT code and UppASD 6.0.2"}, "notes": ["These values belong to the calculated collinear order, which may well not be the real one, and another order would have others.", "The spins are turned slightly, with all the electrons free to relax, and the energy is mapped on E = −Σ J e·e over pairs of unit vectors, so a positive J favours parallel spins.", "The Curie–Weiss temperature is much rougher than an ordering temperature, and can have the wrong sign where couplings compete.", "A coupling's neighbours are the number of such pairs that an atom of its first site has, on average.", "An element's sites are numbered as they come in the structure.", "The values leave out spin–orbit coupling.", "The remaining notes are on the crystal's structure and ground state.", "Without a U, r²SCAN can turn an insulating oxide or halide with moments into a metal.", "The magnetic orders were compared without spin–orbit coupling, which is strong on Os, and can change which is lowest.", "r²SCAN can give a metal moments that are too large, or that the real one lacks, and can choose the wrong order."], "caution": "Some of these results are doubtful; see the notes after them.", "structure": {"cell": {"a": 9.858, "b": 5.685, "c": 5.741, "beta": 125.42}, "sites": [["Sr", "4i", 0.2485, 0, 0.7444], ["Zr", "2a", 0, 0, 0], ["Os", "2d", 0, 0.5, 0.5], ["O", "4i", 0.2554, 0, 0.1987], ["O", "8j", 0.0298, 0.255, 0.285]], "relaxed_in": "r²SCAN", "starting_structure": "a calculated one, made by putting other elements into a structure from the Materials Project or the Crystallography Open Database and relaxing it with the learned potential PET-OMat"}, "values": {"curie_temperature_K": 369, "mean_field_temperature_K": 470, "curie_weiss_temperature_K": 470, "model_keeps_the_order": true, "magnon_bandwidth_meV": 169, "spin_wave_stiffness_meV_Å2": 607, "exchange_stiffness_pJ_per_m": 3.7, "mean_spins_with_what_they_induce_μB": {"Os": 2.0}, "chief_couplings": [{"pair": "Os–Os", "distance_Å": 5.69, "neighbours": 10, "J_meV": 10.5}, {"pair": "Os–Os", "distance_Å": 5.74, "neighbours": 2, "J_meV": 10.3}, {"pair": "Os–Os", "distance_Å": 9.85, "neighbours": 14, "J_meV": -0.35}]}, "ground_state": {"method": "r²SCAN", "program": "dft", "energy_above_hull_meV_per_atom": 21, "magnetic_order": "ferromagnetic"}, "notes_on_the_results": {"notes": ["An oxide or a halide without a gap is often a false metal, whose couplings can be far from the real crystal's.", "In this calculation it is a metal. The moment on O1 (0.10 μB) counts as induced, and not as a spin. Induced moments are by Hirshfeld's partitioning.", "All of one atom's couplings add up to: Os +122 meV. The model fades them out between 12 and 24 Å, and each sum is of the faded ones, though the chief couplings are given whole.", "In the model this order is stable against every small turn, so no spiral, canting or other order lies lower.", "The magnons are from linear spin-wave theory without anisotropy. The higher magnons would be broadened by the electrons' spin flips.", "The response is on a k-mesh of 729 points, with a smearing of 0.1 eV.", "A metal's distant couplings converge slowly. In our test on 142 metals of up to 16 atoms, by the force theorem, a k-mesh 1.5 times as fine, with the couplings faded out by 36 Å, changed the mean-field temperature by a median 1%. It changed those stiffnesses and magnon speeds that we would give as values by a median 3%, and one in ten by over 14%, and it reversed the order's stability against small turns in 9 of the metals.", "The remaining notes are on the crystal's structure and ground state.", "By the formula's charges, its Os has four 5d electrons, and in an octahedron spin–orbit coupling usually leaves such an ion with no moment (J = 0). So the real crystal may well have no moments on Os, and no order of them. In our tests K₂OsBr₆ and Ba₂YIrO₆ kept their moments even with the coupling, though both are really non-magnetic (Warzanowski et al., doi:10.1103/PhysRevB.108.125120, 2023; and Hammerath et al., arXiv:1707.06027, 2017)."]}, "run_times": {"this_property": ["r²SCAN single point (10 atoms, 5×5×5 k-mesh, spin-polarised, light settings): 17 s on 4 vCPUs (Intel Xeon).", "r²SCAN single point with exchange couplings (10 atoms, 9×9×9 k-mesh, spin-polarised): 3.5 min on 8 vCPUs (Intel Xeon).", "UppASD, classical Heisenberg Monte Carlo temperature scan with the model's ground state and spin waves (1 spin and 214 couplings per cell, supercells of some thousands of spins): 2.5 min on 2 vCPUs (Intel Xeon).", "Together these used 34 vCPU-minutes."]}}